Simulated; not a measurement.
{"formula": "Ag4MnTe4", "space_group": "I-42m", "property": "phonon spectrum", "method": {"name": "harmonic phonons by finite displacements in r²SCAN+rVV10", "program": "The DFT code for the forces and phonopy 4.13 for the interpolation, with our own scripts for the force constants and sums", "known_error": "In our tests on crystals that r²SCAN makes magnetic metals, the highest optical frequency at Γ, without any longitudinal shift, was typically 4% from the measured one and at worst 19% (12 crystals), but it gave a stable ferromagnet (hcp Co) a large imaginary mode in two programs."}, "notes": ["The force constants are from frozen waves at 5 distinct wavevectors, on a superlattice that is at least 12 Å across. The softest waves were calculated again with more k-points.", "Its magnetic state has less symmetry than its space group, as has any distortion that comes with it, which can split modes, and where it makes two kinds of one named point, the softer is listed.", "The electrons are smeared by 0.15 eV, which weakens any anomaly that comes from the Fermi surface.", "The sums over the modes are given whether or not the crystal survives to each temperature, and leave out anharmonicity, thermal expansion, the electrons' part and the spins' part.", "The k-points can move a metal's low modes far: in our tests a denser mesh raised one by half in one metal, and made a large imaginary one real in another.", "An instability that the Fermi surface causes between the calculated wavevectors could be missed, as could a weak one to a uniform strain.", "The Debye temperature is that of a Debye spectrum with the same mean frequency, and can lie far from the usual one, which rests on the sound waves.", "A negative frequency is an imaginary one.", "Wavevectors q are in the reciprocal axes of the conventional cell.", "The values leave out spin–orbit coupling.", "The remaining notes are on the crystal's structure and ground state.", "r²SCAN+rVV10 can give a metal moments that are too large, or that the real one lacks, and can choose the wrong order."], "caution": "Some of these results are doubtful; see the notes after them.", "structure": {"cell": {"a": 6.289, "c": 12.904}, "sites": [["Ag", "4c", 0, 0.5, 0], ["Ag", "4e", 0, 0, 0.2416], ["Mn", "2a", 0, 0, 0], ["Te", "8i", 0.2543, 0.2543, 0.1244]], "relaxed_in": "r²SCAN+rVV10", "starting_structure": "a calculated one from the Alexandria database"}, "values": {"has_imaginary_modes": false, "highest_frequency_cm-1": 173, "optical_frequencies_at_gamma_cm-1": [29, 29, 39, 40, 41, 50, 97, 97, 100, 103, 111, 114, 116, 126, 137, 139, 140, 145, 150, 150, 151, 166, 167, 172], "frequencies_at_zone_boundary_cm-1": {"q = (1/2, 1/2, 0)": [18, 20, 22, 26, 30, 31, 37, 46, 80, 80, 81, 84, 107, 109, 112, 134, 137, 138, 140, 141, 142, 146, 147, 150, 163, 169, 170], "q = (1/2, 0, 1/2)": [21, 23, 30, 30, 36, 39, 40, 50, 70, 74, 90, 90, 103, 111, 112, 122, 131, 137, 138, 141, 142, 146, 147, 149, 164, 168, 172], "q = (0, 0, 1)": [22, 22, 26, 27, 31, 34, 36, 39, 65, 74, 97, 98, 111, 112, 115, 120, 130, 133, 136, 138, 139, 145, 148, 148, 165, 171, 172]}, "dispersion_cm-1": {"(ζ, 0, 0)": {"ζ = 0": [0, 0, 0, 29, 29, 39, 40, 41, 50, 97, 97, 100, 103, 111, 114, 116, 126, 137, 139, 140, 145, 150, 150, 151, 166, 167, 172], "ζ = 1/2*": [19, 25, 28, 32, 34, 38, 44, 48, 69, 79, 80, 98, 102, 109, 114, 122, 131, 138, 138, 141, 142, 145, 147, 149, 165, 167, 173], "ζ = 1": [22, 22, 26, 27, 31, 34, 36, 39, 65, 74, 97, 98, 111, 112, 115, 120, 130, 133, 136, 138, 139, 145, 148, 148, 165, 171, 172]}, "(ζ, ζ, 0)": {"ζ = 0": [0, 0, 0, 29, 29, 39, 40, 41, 50, 97, 97, 100, 103, 111, 114, 116, 126, 137, 139, 140, 145, 150, 150, 151, 166, 167, 172], "ζ = 1/4*": [-1, 18, 27, 32, 32, 40, 40, 46, 53, 85, 87, 96, 106, 108, 111, 126, 128, 137, 139, 140, 143, 149, 149, 150, 164, 168, 171], "ζ = 1/2": [19, 20, 22, 29, 31, 31, 36, 47, 79, 79, 82, 85, 108, 110, 112, 134, 137, 138, 140, 142, 143, 146, 147, 149, 161, 169, 170]}, "(0, 0, ζ)": {"ζ = 0": [0, 0, 0, 29, 29, 39, 40, 41, 50, 97, 97, 100, 103, 111, 114, 116, 126, 137, 139, 140, 145, 150, 150, 151, 166, 167, 172], "ζ = 1/2*": [16, 16, 28, 28, 36, 36, 36, 37, 45, 93, 97, 97, 107, 111, 113, 118, 128, 136, 137, 139, 145, 145, 149, 149, 166, 170, 172], "ζ = 1": [22, 22, 26, 27, 31, 34, 36, 39, 65, 74, 97, 98, 111, 112, 115, 120, 130, 133, 136, 138, 139, 145, 148, 148, 165, 171, 172]}}, "density_of_states": {"bin_width_cm-1": 10, "percent_of_modes": [0, 3, 10, 11, 5, 1, 1, 3, 6, 4, 6, 5, 4, 11, 17, 0, 7, 4]}, "mean_frequency_cm-1": 99, "mean_frequency_by_element_cm-1": {"Ag": 88, "Mn": 132, "Te": 101}, "debye_temperature_of_the_mean_frequency_K": 189, "widest_gap_cm-1": 10, "branch_groups": [{"branches": 24, "range_cm-1": [0, 151], "kinetic_energy_percent": {"Ag": 48, "Te": 45}}, {"branches": 3, "range_cm-1": [161, 173], "kinetic_energy_percent": {"Mn": 46, "Te": 42, "Ag": 13}}], "zero_point_energy_meV_per_atom": 18.4, "vibrational_free_energy_meV_per_atom": {"50 K": 16, "100 K": 6, "200 K": -27, "298 K": -72, "600 K": -254, "1000 K": -557}, "vibrational_entropy_J_per_K_mol_atoms": {"50 K": 11.6, "100 K": 23.7, "200 K": 39.2, "298 K": 48.8, "600 K": 66.0, "1000 K": 78.7}, "isochoric_heat_capacity_J_per_K_mol_atoms": {"50 K": 13.6, "100 K": 20.6, "200 K": 23.7, "298 K": 24.4, "600 K": 24.8, "1000 K": 24.9}, "isochoric_specific_heat_at_298_K_J_per_g_K": 0.22, "mean_on_site_force_constant_N_per_m": {"Ag": 63, "Mn": 61, "Te": 98}, "rms_displacement_along_one_axis_at_298_K_Å": null, "rms_displacement_along_one_axis_at_0_K_Å": null, "rms_displacement_by_axis_at_298_K_Å": null}, "ground_state": {"method": "r²SCAN+rVV10", "program": "dft", "energy_above_hull_meV_per_atom": 108, "magnetic_order": "antiferromagnetic", "kind_of_order_is_decided_in_this_method": false}, "notes_on_the_results": {"notes": ["No mode is imaginary at the wavevectors that were calculated. Between them the interpolation dips to 8i cm⁻¹ in a few modes, which is probably its own error. Calculated directly at q = (1/5, 1/5, 0), where it gave 7i, the lowest mode is 13 cm⁻¹.", "The zone's boundary is listed only where a wave doubles the cell. The softest mode there has 51% of its kinetic energy on Te and 49% on Ag, and moves the atoms mostly perpendicular to c. Ag moves furthest.", "The displacements are unsettled and may be far off, and the sums at 50 to 200 K are less sure than the rest, since they rest on the longest waves, which the interpolation makes too soft.", "The forces are those of its calculated antiferromagnetic order at 0 K.", "The dispersion's lines are in the reciprocal axes of the conventional cell, and run from Γ up to the wave that doubles the primitive cell. A point with * is interpolated, which is least sure for the lowest branches, and can make a real mode imaginary. The moments make some equivalent directions unlike. Each line is only one of those, and its indices don't say which. Here the interpolation may well make the lowest modes too soft.", "The remaining notes are on the crystal's structure and ground state.", "The magnetic order is undecided, since the lowest states are too close to rank with confidence.", "In its magnetic order, a distortion strains the crystal by up to 0.3% and shifts atoms by up to 0.03 Å, which is averaged out in the structure that is given."]}, "run_times": {"this_property": ["r²SCAN+rVV10 single point, 90 runs (spin-polarised): from 52 s (18 atoms, 128 k-points) to 13 min (36 atoms, 64 k-points) on 16 vCPUs, summing to 6.5 h.", "r²SCAN+rVV10 single point, 8 runs (90 atoms, 32 k-points, spin-polarised): 10 to 23 min each on 32 vCPUs, summing to 1.8 h.", "phonopy, phonon spectrum and thermal properties from given force constants (9 atoms): 2 s on 4 vCPUs (Intel Xeon).", "phonopy, phonon density of states from given force constants (9 atoms): 2 s on 4 vCPUs (AMD EPYC).", "phonopy, phonon dispersion from given force constants (9 atoms): 1 s on 4 vCPUs (Intel Xeon).", "Together these used 162 vCPU-hours."]}}